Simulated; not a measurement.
{"formula": "KBa2Bi2O7", "space_group": "I4mm", "property": "relaxed structure and formation energy", "method": {"name": "r²SCAN", "program": "dft", "known_error": "On oxides and halides in our tests, it missed measured formation enthalpies by 0.07 eV per atom and volumes by 1% on average. Its competing phases and elements may have used any of our builds. Put on one zero, their energies agreed within 0.13 meV per atom in nine of ten, but about one magnetic run in fifty ended in another state."}, "notes": ["A learned potential took the relaxation's first steps, and DFT finished it. No distortion of lower symmetry was looked for, except any that an order of spins or orbitals brings, so the crystal may be unstable against one.", "The values with spin–orbit coupling rest on a further run, with no atom moved. All the others leave it out. In our tests on four compounds of Pb, formation energies lay 0.12 eV per atom below measured enthalpies on average without the coupling, and 0.03 below with it.", "The hull is built from a list of measured and predicted phases of these elements, in the same method. Most of those were relaxed by a learned potential and then loosely by DFT, which in a few left the potential's cell as it was.", "Without spin–orbit coupling, which lowers free atoms of Tl, Pb, Bi and Po, the cohesive energy is too high.", "The states at the Fermi level are averaged over about 0.1 eV.", "A label such as Ba1 counts that element's sites, in the structure's order.", "The formation energy is relative to bcc K, bcc Ba, rhombohedral Bi and O₂ molecules.", "Our list of phases has no other structure of this formula, so none was compared.", "The relaxed crystal is itself among the listed phases, one from the Materials Project."], "caution": "Some of these results are doubtful; see the notes after them.", "values": {"formation_energy_eV_per_atom": -1.901, "energy_above_hull_meV_per_atom": 1, "cohesive_energy_eV_per_atom": 4.35, "band_gap_eV": 0.0, "states_at_fermi_level_per_eV_per_atom": 0.11, "unenhanced_sommerfeld_coefficient_mJ_per_K2_per_mol_of_atoms": 0.25, "density_g_per_cm3": 6.9, "volume_Å3_per_atom": 16.91, "magnetic_order": "none", "formation_energy_with_spin_orbit_eV_per_atom": -1.823, "band_gap_with_spin_orbit_eV": 0.0, "states_at_fermi_level_with_spin_orbit_per_eV_per_atom": 0.11, "dimensions_of_bonding": 3, "is_polar": true, "nearest_neighbours_Å": {"Bi–O": 2.06, "Ba–O": 2.49, "K–O": 2.66}, "neighbours": {"K": "9 O (1 at 2.66, 4 at 3.01 and 4 at 3.05 Å)", "Ba1": "12 O (4 at 2.87, 4 at 3.04 and 4 at 3.09 Å) [BaO₁₂ cuboctahedron]", "Ba2": "9 O (1 at 2.49, 4 at 2.97 and 4 at 3.04 Å)", "Bi1": "6 O (1 at 2.06, 4 at 2.16 and 1 at 2.29 Å) [BiO₆ octahedron, uneven bonds, angles 83 to 97°]", "Bi2": "6 O (1 at 2.08, 1 at 2.13 and 4 at 2.15 Å) [BiO₆ octahedron]", "O1": "1 Bi at 2.06 Å, 1 Ba at 2.49 Å and 4 K at 3.05 Å", "O2 and O5": "2 Bi at 2.13 to 2.29 Å (179 to 180° apart) and 4 Ba at 2.97 to 3.09 Å", "O3": "1 Bi at 2.08 Å, 1 K at 2.66 Å and 4 Ba at 3.04 Å", "O4": "2 Bi at 2.16 Å (166° apart), 2 Ba at 2.87 Å and 2 K at 3.01 Å"}, "shortest_distances_of_other_pairs_Å": {"K–Bi": 3.55, "Ba–Bi": 3.66}, "lowest_mixture_of_other_formulas": [{"formula": "KBaBiO4", "space_group": "I4mm", "share_of_atoms": 0.583, "formation_energy_eV_per_atom": -1.836, "structure_is_from": "Alexandria"}, {"formula": "BaBiO3", "space_group": "C2/m", "share_of_atoms": 0.417, "formation_energy_eV_per_atom": -1.995, "structure_is_from": "the Materials Project"}], "energy_above_that_mixture_meV_per_atom": 1}, "structure": {"cell": {"a": 4.296, "c": 21.992}, "sites": [["K", "2a", 0, 0, 0], ["Ba", "2a", 0, 0, 0.1821], ["Ba", "2a", 0, 0, 0.3767], ["Bi", "2a", 0, 0, 0.5836], ["Bi", "2a", 0, 0, 0.7843], ["O", "2a", 0, 0, 0.49], ["O", "2a", 0, 0, 0.6875], ["O", "2a", 0, 0, 0.879], ["O", "4b", 0, 0.5, 0.0957], ["O", "4b", 0, 0.5, 0.2834]], "relaxed_in": "r²SCAN", "before_relaxation": {"source": "a calculated one from the Materials Project", "space_group": "I4mm", "cell": {"a": 4.372, "c": 22.317}, "sites": [["K", "2a", 0, 0, 0], ["Ba", "2a", 0, 0, 0.1811], ["Ba", "2a", 0, 0, 0.375], ["Bi", "2a", 0, 0, 0.5828], ["Bi", "2a", 0, 0, 0.7833], ["O", "2a", 0, 0, 0.489], ["O", "2a", 0, 0, 0.6863], ["O", "2a", 0, 0, 0.8783], ["O", "4b", 0, 0.5, 0.0963], ["O", "4b", 0, 0.5, 0.2826]]}}, "notes_on_the_results": {"notes": ["Through its 12 O, Ba1 shares faces with 5 Ba and 8 Bi, and corners with 8 Ba. Through its 9 O, Ba2 shares faces with 5 Ba and 4 Bi, and corners with 8 Ba and 1 Bi. Through its 6 O, Bi1 shares faces with 4 Ba, and corners with 1 Ba and 5 Bi (Bi–O–Bi 166 to 180°). Through its 6 O, Bi2 shares faces with 8 Ba, and corners with 5 Bi (Bi–O–Bi 179 to 180°). That count leaves out K.", "No moments survive from a start with parallel spins.", "By the formula's charges, its Bi has a partly filled s shell, so in the real crystal those ions may split into two valences and open a gap. In our tests BaBiO₃, SrBiO₃ and BiO₂ were metals with one Bi site, but had gaps in lower forms with two."]}, "run_times": {"relaxation_and_ground_state": ["r²SCAN single point, 4 runs (12 atoms): from 14 s (100 k-points, light settings) to 44 s (512 k-points) on 4 vCPUs (Intel Xeon), summing to 1.8 min.", "r²SCAN relaxation (12 atoms, 243 k-points, 7 steps): 42 s on 16 vCPUs (Intel Xeon).", "r²SCAN single point with band energies (12 atoms, 243 k-points, bands at 127 k-points): 25 s on 16 vCPUs (Intel Xeon).", "r²SCAN single point with density of states (12 atoms, 147 k-points, 1,176-point k-mesh for the density of states): 17 s on 16 vCPUs (Intel Xeon).", "r²SCAN+SOC single point with density of states (12 atoms, 147 k-points, 1,176-point k-mesh for the density of states): 42 s on 16 vCPUs (Intel Xeon).", "Together these used 41 vCPU-minutes."]}}